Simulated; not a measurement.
{"formula": "BaSr4U3O14", "space_group": "Cmce", "property": "band gap", "method": {"name": "HSE06, without phonons or spin–orbit coupling, but for the values that name the coupling", "program": "dft", "known_error": "In our three tests on gaps that end in an empty f level, HSE06 without spin–orbit coupling lay 0 to 1.1 eV above the measured optical gap."}, "notes": ["The change that spin–orbit coupling makes to the gap is from HSE06 made self-consistent with it.", "HSE06's band edges weren't searched for again with the coupling, so its gap with that may really be narrower."], "caution": "The crystal's structure or ground state is in some doubt; see the notes after the results.", "values": {"band_gap_eV": 3.98, "gap_type": "direct", "valence_top_at": "Γ", "conduction_bottom_at": "Γ", "least_direct_gap_eV": 3.98, "band_gap_with_spin_orbit_eV": 3.56, "least_direct_gap_with_spin_orbit_eV": 3.56}, "structure": {"cell": {"a": 11.394, "b": 11.399, "c": 11.001}, "sites": [["Ba", "4a", 0, 0, 0], ["Sr", "8e", 0.25, 0.0212, 0.25], ["Sr", "8f", 0, 0.2487, 0.2755], ["U", "4b", 0.5, 0, 0], ["U", "8c", 0.25, 0.25, 0], ["O", "8f", 0, 0.0651, 0.6632], ["O", "16g", 0.1267, 0.12, 0.4254], ["O", "16g", 0.1407, 0.1736, 0.1241], ["O", "16g", 0.1701, 0.1373, 0.8826]], "relaxed_in": "r²SCAN", "starting_structure": "a calculated one from the Materials Project"}, "ground_state": {"method": "r²SCAN", "program": "dft", "energy_above_hull_meV_per_atom": 0, "band_gap_eV": 2.29, "band_gap_with_spin_orbit_eV": 1.93, "magnetic_order": "none"}, "notes_on_the_results": {"notes": ["The remaining notes are on the crystal's structure and ground state.", "The ground state's band edges weren't searched for again with spin–orbit coupling, so its gap with that may be too wide."]}, "run_times": {"this_property": ["HSE06 single point with band energies (44 atoms, 16 k-points, bands at 3 k-points): 4.4 min on 32 vCPUs (AMD EPYC).", "HSE06 single point (44 atoms, 8 k-points): 4.4 min on 32 vCPUs (Intel Xeon).", "HSE06+SOC single point (44 atoms, 8 k-points): 36 min on 32 vCPUs (AMD EPYC).", "Together these used 24 vCPU-hours."]}}